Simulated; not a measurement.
{"formula": "Na2Ca2US6", "space_group": "C2/m", "property": "Bader charges", "method": {"name": "r²SCAN+rVV10, with Bader's analysis of the density", "program": "our DFT code", "known_error": "In our tests on over 100 crystals, our DFT code's and VASP's mean charges of an element differed by 0.01 e in the median, and by about 0.3 e at most, in perchlorates, where our DFT code's match a calculation with all the electrons."}, "notes": ["A Bader charge is not an oxidation state: in a salt it's usually smaller, and in an alloy it also counts how the atoms share the space.", "Our own script averages the atoms' charges, and gives any maximum of the density on a bond between two like atoms of a non-metal or metalloid to those atoms.", "The values leave out spin–orbit coupling.", "The remaining notes are on the crystal's structure and ground state.", "The gap in r²SCAN+rVV10 is typically 20 to 30% too narrow, by our tests.", "With spin–orbit coupling a gap in r²SCAN+rVV10 is usually too narrow, so it needn't be nearer the real one than the gap without."], "structure": {"cell": {"a": 6.969, "b": 11.788, "c": 6.889, "beta": 109.86}, "sites": [["Na", "4g", 0, 0.1735, 0], ["Ca", "4h", 0, 0.3353, 0.5], ["U", "2c", 0, 0, 0.5], ["S", "4i", 0.2254, 0, 0.2757], ["S", "8j", 0.2286, 0.1547, 0.7268]], "relaxed_in": "r²SCAN+rVV10", "starting_structure": "a calculated one from the Alexandria database"}, "values": {"mean_charges_e": {"Na": 0.87, "Ca": 1.51, "U": 2.21, "S": -1.16}, "mean_basin_volumes_Å3": {"Na": 9.4, "Ca": 13.2, "U": 17.2, "S": 33.7}}, "ground_state": {"method": "r²SCAN+rVV10", "program": "our DFT code", "energy_above_hull_meV_per_atom": 71, "magnetic_order": "none"}, "repeats": [{"of": "Bader's analysis", "report": ["The program critic2 divided VASP's r²SCAN+rVV10 density of our DFT code's structure among the atoms by Bader's method.", "Bader charges, in e, as each element's mean: Na +0.86, Ca +1.50, U +2.20 and S −1.15."]}], "run_times": {"this_property": ["Our DFT code, r²SCAN+rVV10 single point with Bader charges (11 atoms, 160 k-points): 18 s on 16 vCPUs (AMD EPYC)."]}}